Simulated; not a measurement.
{"material": "amorphous Nb₀.₇Al₀.₃O₂.₂ on monolayer WSe₂", "family": "amorphous insulators on monolayer channels", "design": {"channel": "WSe2", "host": "Nb", "guest": "Al", "share": 0.3, "nitrogen": 0}, "what": "one periodic stack of amorphous Nb₀.₇Al₀.₃O₂.₂ and monolayer WSe₂, with two interfaces", "formula": "Al12Nb28W12H8O92Se24", "method": "A stack is periodic, with one perfect trigonal prismatic sheet of 12 formula units between the two faces of a film of the insulator. The film was melted and quenched alone by the learned potential PET-MAD, with every mass set to 25 u, and four hydrogens on each face, which extra anions balance (two H₂O in an oxide). Restraints kept it within 21 Å, the anions apart, and each hydrogen on an anion near its face. That potential, with D3's dispersion, laid the sheet on the film and set the stack's height. Then r²SCAN+rVV10 relaxed its atoms for up to about eight steps at Γ, and r²SCAN at one other k-point lined up the sheet and the film's middle by the potentials at their atoms. The insulator's edges are medians over 6 cells of the glass alone, which PET-MAD quenched and r²SCAN relaxed. They are from PBE0 with 1/ε∞ of exact exchange, in one snapshot of PET-MAD's zero-point and 300 K vibrations. The sheet is cut from the 2H crystal, as r²SCAN+rVV10 relaxes that. Its edges are the free sheet's in HSE06, each moved as spin–orbit coupling moves r²SCAN's. The code is our DFT code, but for the crystal, the spin–orbit shifts and the glass's ε∞, which are VASP's.", "check_against_measurements": {"summary": "This method failed its check, against 20 barriers for holes by photoemission on MoS₂ and WS₂ of one or more layers. A change of insulator was 1.31 eV off (root mean square), where 0.5 was allowed and predicting no change gives 1.28. The values were 1.0 eV off, and the worst, one each of TiO₂ and ZnO, 2.5 eV. Three changes of channel on silica were 0.95 eV off, against 0.57. Six conduction edges by internal photoemission were from 0.4 eV too low to 1.4 eV too high. These figures are from before hydrogen was tethered to the anions in the melt. The channel's gap, which the barrier for electrons subtracts, is unchecked, as are the density, the permittivity and the bonds.", "properties": {}}, "caveats": ["The barriers rest on the dipoles of the film's faces, which the potential and the assumed amount of hydrogen set, and the standard errors leave that out. The potential feels no long-range field, and nothing keeps a film unpolarised. So a stack's barriers are for the film's middle, between faces whose own can differ by 2 eV. An insulator that is grown on a sheet may meet it quite differently, and its screening of the sheet's gap isn't included.", "A stack has a gap if r²SCAN gives it over 0.3 eV at its one k-point. The others are averaged in, and the mean is unsound if they are the majority.", "By our own rule, a cell is partly crystallised if its cations' strongest Bragg peak is over half a perfect crystal's. Glassy ones have 0.15 to 0.4 of it, and some lie between.", "The hybrid's gaps of these glasses can miss those of real films by about 2 eV either way. Silica's is 9.9 eV against a measured 8.9 (Afanas'ev and Stesmans, 2000).", "The quick quench leaves defects in some films, such as molecules of water, or silicon with under four anions."], "this_stack": {"electron_barrier_ev": -0.038, "hole_barrier_ev": 4.073, "r2scan_gap_at_one_k_point_ev": 1.036}, "mean_of_all_stacks": {"electron_barrier_ev": -0.098, "hole_barrier_ev": 4.133, "percent_with_a_gap": 100.0}, "partly_crystallised": false, "strongest_bragg_peak_of_the_cations": 0.329, "closest_pair_across_without_hydrogen": {"atoms": "Se–O", "angstrom": 3.12}, "hydrogens_on_no_anion": 0, "oxygens_with_two_or_more_hydrogens": 1, "quench_ps": 13.8, "structure_from_learned_potential": {"lattice_angstrom": [[11.424, 0.0, 0.0], [-5.712, 9.894, 0.0], [0.0, 0.0, 26.233]], "sites_fractional": [["W", 0.1534, 0.6519, 0.0477], ["Se", 0.8199, 0.3184, 0.9843], ["Se", 0.8202, 0.3184, 0.1112], ["W", 0.321, 0.9854, 0.047], ["Se", 0.9871, 0.6514, 0.9845], ["Se", 0.9869, 0.6527, 0.1111], ["W", 0.1528, 0.1507, 0.0464], ["Se", 0.8196, 0.8183, 0.9839], ["Se", 0.819, 0.8181, 0.1102], ["W", 0.3195, 0.4858, 0.0472], ["Se", 0.9858, 0.1516, 0.9836], ["Se", 0.9875, 0.1512, 0.1101], ["W", 0.4864, 0.8192, 0.0478], ["Se", 0.1529, 0.4855, 0.9842], ["Se", 0.1533, 0.4852, 0.111], ["W", 0.4877, 0.3182, 0.047], ["Se", 0.1534, 0.9839, 0.9834], ["Se", 0.1537, 0.985, 0.1097], ["W", 0.6532, 0.6518, 0.0472], ["Se", 0.3207, 0.3191, 0.9837], ["Se", 0.3188, 0.3174, 0.1092], ["W", 0.8195, 0.9851, 0.0472], ["Se", 0.4864, 0.6528, 0.9843], ["Se", 0.4865, 0.6517, 0.1108], ["W", 0.6533, 0.1518, 0.0477], ["Se", 0.3198, 0.8176, 0.984], ["Se", 0.3199, 0.8193, 0.1111], ["W", 0.8205, 0.485, 0.0478], ["Se", 0.4879, 0.1518, 0.9836], ["Se", 0.4863, 0.1522, 0.1109], ["W", 0.9863, 0.8182, 0.0472], ["Se", 0.6547, 0.4855, 0.9841], ["Se", 0.6535, 0.4854, 0.1105], ["W", 0.9864, 0.3184, 0.0475], ["Se", 0.6528, 0.9852, 0.9841], ["Se", 0.6537, 0.9853, 0.1111], ["O", 0.8937, 0.2956, 0.7312], ["Al", 0.1485, 0.3894, 0.4177], ["O", 0.2742, 0.1601, 0.5314], ["O", 0.3697, 0.0665, 0.6145], ["O", 0.5998, 0.9139, 0.2811], ["Nb", 0.4577, 0.8966, 0.3195], ["Nb", 0.7696, 0.6735, 0.8342], ["O", 0.4954, 0.9425, 0.8287], ["O", 0.8512, 0.0469, 0.2239], ["O", 0.4362, 0.4326, 0.4318], ["O", 0.0056, 0.5523, 0.4896], ["Nb", 0.8409, 0.2372, 0.8036], ["O", 0.6496, 0.7016, 0.4258], ["O", 0.0956, 0.0329, 0.356], ["O", 0.6287, 0.6493, 0.8807], ["Nb", 0.6017, 0.2792, 0.5417], ["O", 0.6383, 0.5144, 0.7988], ["O", 0.5973, 0.5072, 0.7019], ["Nb", 0.1563, 0.7488, 0.7236], ["O", 0.0477, 0.7841, 0.4609], ["O", 0.8764, 0.6134, 0.8619], ["O", 0.585, 0.3112, 0.6118], ["O", 0.076, 0.9998, 0.6172], ["Nb", 0.8077, 0.217, 0.3821], ["O", 0.5386, 0.4055, 0.3044], ["O", 0.123, 0.8747, 0.556], ["O", 0.7399, 0.8011, 0.6838], ["O", 0.4598, 0.5975, 0.2788], ["Nb", 0.1518, 0.7319, 0.3101], ["O", 0.614, 0.2334, 0.2564], ["O", 0.7241, 0.105, 0.4403], ["Al", 0.591, 0.4619, 0.6361], ["Nb", 0.9521, 0.7846, 0.6001], ["Al", 0.7542, 0.1205, 0.5076], ["O", 0.151, 0.5108, 0.5644], ["O", 0.5087, 0.7579, 0.4894], ["O", 0.4468, 0.058, 0.7315], ["Al", 0.0969, 0.7331, 0.5172], ["O", 0.7373, 0.6556, 0.2457], ["O", 0.2978, 0.7965, 0.6541], ["O", 0.1483, 0.2756, 0.6121], ["O", 0.7249, 0.147, 0.8592], ["O", 0.8571, 0.8707, 0.852], ["Nb", 0.8829, 0.4221, 0.6902], ["Nb", 0.2879, 0.4435, 0.5964], ["O", 0.8855, 0.0011, 0.7343], ["O", 0.193, 0.9355, 0.7193], ["O", 0.4104, 0.2519, 0.787], ["O", 0.2321, 0.1311, 0.218], ["O", 0.9011, 0.2676, 0.5258], ["Nb", 0.2853, 0.539, 0.3043], ["O", 0.9723, 0.6442, 0.5708], ["O", 0.7553, 0.5282, 0.4386], ["Al", 0.0081, 0.587, 0.8384], ["O", 0.3556, 0.1625, 0.3163], ["O", 0.8989, 0.7536, 0.3765], ["Al", 0.0545, 0.1262, 0.647], ["O", 0.9415, 0.4102, 0.8272], ["Al", 0.9305, 0.9205, 0.3647], ["O", 0.6665, 0.3032, 0.6986], ["O", 0.231, 0.3511, 0.2677], ["O", 0.7685, 0.4084, 0.5317], ["Al", 0.2476, 0.0424, 0.3649], ["O", 0.2596, 0.7524, 0.5166], ["O", 0.8477, 0.7674, 0.7686], ["O", 0.3178, 0.1327, 0.4232], ["O", 0.8867, 0.3937, 0.6205], ["Nb", 0.5744, 0.3596, 0.7522], ["O", 0.8819, 0.0822, 0.6455], ["Nb", 0.6392, 0.7876, 0.554], ["O", 0.4328, 0.6762, 0.5777], ["O", 0.1322, 0.0508, 0.797], ["O", 0.1634, 0.2627, 0.4495], ["Nb", 0.9649, 0.4447, 0.5488], ["Nb", 0.3127, 0.2519, 0.4683], ["O", 0.4744, 0.4104, 0.2155], ["O", 0.1527, 0.5756, 0.2757], ["O", 0.0388, 0.6135, 0.3671], ["Nb", 0.5707, 0.2543, 0.3169], ["Nb", 0.9486, 0.9924, 0.7976], ["Nb", 0.2655, 0.1171, 0.7384], ["O", 0.8263, 0.5303, 0.7284], ["O", 0.3119, 0.5565, 0.6596], ["O", 0.8464, 0.8922, 0.3042], ["Al", 0.2237, 0.0388, 0.5796], ["O", 0.444, 0.4413, 0.6106], ["Nb", 0.4954, 0.9362, 0.7623], ["Nb", 0.7359, 0.9714, 0.6859], ["O", 0.5555, 0.8772, 0.3855], ["Nb", 0.6626, 0.8762, 0.4341], ["O", 0.7344, 0.3238, 0.36], ["O", 0.7276, 0.9521, 0.5119], ["Nb", 0.5135, 0.1416, 0.6618], ["O", 0.7552, 0.6042, 0.6278], ["O", 0.53, 0.8207, 0.7088], ["O", 0.8226, 0.1271, 0.3274], ["O", 0.8354, 0.9565, 0.4079], ["O", 0.0594, 0.6898, 0.7828], ["O", 0.2301, 0.5468, 0.4485], ["O", 0.4254, 0.2473, 0.6951], ["O", 0.9722, 0.7623, 0.672], ["O", 0.8198, 0.8185, 0.571], ["O", 0.1567, 0.1625, 0.7032], ["Nb", 0.604, 0.5403, 0.4608], ["O", 0.9758, 0.3317, 0.4053], ["O", 0.6231, 0.8623, 0.6168], ["Nb", 0.4175, 0.7398, 0.6486], ["O", 0.2379, 0.8835, 0.3566], ["Al", 0.7765, 0.9927, 0.2837], ["O", 0.6177, 0.0615, 0.6567], ["O", 0.0215, 0.7578, 0.2791], ["O", 0.3192, 0.4551, 0.525], ["Nb", 0.7879, 0.6718, 0.7016], ["O", 0.9466, 0.153, 0.8173], ["O", 0.6709, 0.2837, 0.7947], ["Al", 0.8881, 0.7895, 0.2636], ["Nb", 0.3193, 0.6319, 0.5062], ["O", 0.3234, 0.8554, 0.2705], ["Al", 0.5765, 0.5444, 0.2633], ["O", 0.3355, 0.7075, 0.341], ["O", 0.5194, 0.0738, 0.3456], ["O", 0.6932, 0.0423, 0.7519], ["O", 0.1307, 0.6395, 0.8845], ["O", 0.9799, 0.9223, 0.215], ["O", 0.0625, 0.5735, 0.6922], ["O", 0.3112, 0.7746, 0.7553], ["O", 0.2314, 0.4297, 0.3597], ["O", 0.6121, 0.1246, 0.5315], ["Nb", 0.3248, 0.2625, 0.2611], ["Nb", 0.9415, 0.65, 0.4164], ["O", 0.6182, 0.617, 0.5262], ["O", 0.5183, 0.3382, 0.4953], ["H", 0.4425, 0.4262, 0.1835], ["H", 0.0788, 0.9871, 0.218], ["H", 0.8547, 0.1215, 0.2058], ["H", 0.9367, 0.9822, 0.2128], ["H", 0.2143, 0.6425, 0.8774], ["H", 0.6366, 0.2669, 0.8292], ["H", 0.6357, 0.0636, 0.8559], ["H", 0.542, 0.5688, 0.8766]]}, "structure_after_r2scan": {"lattice_angstrom": [[11.424, 0.0, 0.0], [-5.712, 9.894, 0.0], [0.0, 0.0, 26.233]], "sites_fractional": [["W", 0.1593, 0.6175, 0.0427], ["Se", 0.8262, 0.285, 0.9786], ["Se", 0.8258, 0.2834, 0.1062], ["W", 0.3259, 0.951, 0.0422], ["Se", 0.9926, 0.6167, 0.9794], ["Se", 0.9925, 0.6178, 0.1065], ["W", 0.1583, 0.1162, 0.0417], ["Se", 0.8258, 0.7831, 0.9785], ["Se", 0.8243, 0.7832, 0.1056], ["W", 0.3242, 0.4507, 0.0421], ["Se", 0.9922, 0.1174, 0.978], ["Se", 0.993, 0.1172, 0.1054], ["W", 0.492, 0.7848, 0.0426], ["Se", 0.1583, 0.4515, 0.9783], ["Se", 0.1586, 0.4502, 0.1063], ["W", 0.493, 0.284, 0.042], ["Se", 0.1586, 0.9496, 0.9782], ["Se", 0.1593, 0.9507, 0.1058], ["W", 0.6584, 0.6166, 0.042], ["Se", 0.3256, 0.2843, 0.9784], ["Se", 0.325, 0.2834, 0.1049], ["W", 0.8257, 0.9506, 0.0418], ["Se", 0.4909, 0.6179, 0.9792], ["Se", 0.4918, 0.6171, 0.1059], ["W", 0.6591, 0.1179, 0.042], ["Se", 0.3256, 0.7839, 0.9789], ["Se", 0.3257, 0.7849, 0.1064], ["W", 0.8259, 0.4507, 0.0428], ["Se", 0.4924, 0.1173, 0.9782], ["Se", 0.4926, 0.1178, 0.1059], ["W", 0.9923, 0.7839, 0.0424], ["Se", 0.66, 0.4504, 0.9786], ["Se", 0.6588, 0.4507, 0.106], ["W", 0.9927, 0.2843, 0.0421], ["Se", 0.6584, 0.9506, 0.9784], ["Se", 0.6596, 0.9517, 0.1056], ["O", 0.8958, 0.3071, 0.735], ["Al", 0.141, 0.3935, 0.4189], ["O", 0.2625, 0.1635, 0.5329], ["O", 0.3694, 0.081, 0.6149], ["O", 0.5927, 0.9125, 0.2857], ["Nb", 0.4514, 0.9026, 0.3222], ["Nb", 0.7859, 0.703, 0.837], ["O", 0.4897, 0.9413, 0.8294], ["O", 0.8318, 0.0316, 0.2222], ["O", 0.4344, 0.4362, 0.4333], ["O", 0.9977, 0.5599, 0.4909], ["Nb", 0.8472, 0.2586, 0.8075], ["O", 0.6455, 0.7081, 0.4302], ["O", 0.0926, 0.03, 0.3603], ["O", 0.6307, 0.6116, 0.8778], ["Nb", 0.5951, 0.282, 0.5443], ["O", 0.676, 0.5776, 0.7818], ["O", 0.5917, 0.5134, 0.6995], ["Nb", 0.1494, 0.7621, 0.72], ["O", 0.0413, 0.7933, 0.4647], ["O", 0.896, 0.6438, 0.8607], ["O", 0.5893, 0.3252, 0.6144], ["O", 0.0721, 0.0081, 0.6212], ["Nb", 0.7989, 0.2174, 0.3807], ["O", 0.5338, 0.41, 0.3063], ["O", 0.1191, 0.8794, 0.5615], ["O", 0.7367, 0.8086, 0.6926], ["O", 0.4558, 0.6013, 0.2797], ["Nb", 0.1507, 0.736, 0.3125], ["O", 0.6021, 0.2353, 0.2569], ["O", 0.7191, 0.1098, 0.4415], ["Al", 0.5972, 0.4802, 0.634], ["Nb", 0.948, 0.791, 0.6057], ["Al", 0.7512, 0.1286, 0.5083], ["O", 0.1476, 0.5182, 0.5655], ["O", 0.5066, 0.7663, 0.4918], ["O", 0.4497, 0.0759, 0.7355], ["Al", 0.0906, 0.7407, 0.5207], ["O", 0.7337, 0.6564, 0.2488], ["O", 0.2946, 0.8076, 0.6519], ["O", 0.1466, 0.2851, 0.6147], ["O", 0.7183, 0.159, 0.8576], ["O", 0.8485, 0.8916, 0.8526], ["Nb", 0.8859, 0.4288, 0.6903], ["Nb", 0.2866, 0.4529, 0.5978], ["O", 0.894, 0.0222, 0.7353], ["O", 0.1988, 0.9565, 0.7196], ["O", 0.4234, 0.2839, 0.7874], ["O", 0.2218, 0.1325, 0.2216], ["O", 0.8989, 0.2764, 0.5258], ["Nb", 0.2825, 0.5418, 0.3054], ["O", 0.9663, 0.649, 0.5733], ["O", 0.7484, 0.5318, 0.4428], ["Al", 0.024, 0.6091, 0.8386], ["O", 0.3542, 0.1654, 0.319], ["O", 0.8901, 0.7542, 0.3809], ["Al", 0.0508, 0.1358, 0.6498], ["O", 0.9491, 0.429, 0.8326], ["Al", 0.9258, 0.9211, 0.3662], ["O", 0.6667, 0.3089, 0.7009], ["O", 0.2267, 0.3538, 0.2719], ["O", 0.7617, 0.4103, 0.5332], ["Al", 0.2473, 0.0454, 0.3673], ["O", 0.2534, 0.7586, 0.5179], ["O", 0.8824, 0.8025, 0.7716], ["O", 0.3168, 0.1384, 0.4257], ["O", 0.8831, 0.3952, 0.6208], ["Nb", 0.5819, 0.3786, 0.7504], ["O", 0.8767, 0.0902, 0.6467], ["Nb", 0.6383, 0.7956, 0.5559], ["O", 0.4284, 0.685, 0.579], ["O", 0.141, 0.0748, 0.8], ["O", 0.16, 0.2691, 0.4507], ["Nb", 0.961, 0.4518, 0.5497], ["Nb", 0.3082, 0.2569, 0.4699], ["O", 0.4668, 0.4111, 0.2169], ["O", 0.1481, 0.5812, 0.2785], ["O", 0.0407, 0.6263, 0.3718], ["Nb", 0.5677, 0.2604, 0.3179], ["Nb", 0.9557, 0.0117, 0.7985], ["Nb", 0.2694, 0.1346, 0.7408], ["O", 0.8286, 0.5356, 0.7263], ["O", 0.3084, 0.5664, 0.6608], ["O", 0.8468, 0.8965, 0.3053], ["Al", 0.2177, 0.0467, 0.5823], ["O", 0.4441, 0.4522, 0.6113], ["Nb", 0.4928, 0.9462, 0.763], ["Nb", 0.7351, 0.9797, 0.6895], ["O", 0.5463, 0.8803, 0.3897], ["Nb", 0.6591, 0.8855, 0.4365], ["O", 0.7373, 0.3338, 0.3596], ["O", 0.7271, 0.9615, 0.5145], ["Nb", 0.5106, 0.1514, 0.6638], ["O", 0.7615, 0.623, 0.6336], ["O", 0.5269, 0.8305, 0.7099], ["O", 0.8176, 0.1287, 0.3265], ["O", 0.8285, 0.9594, 0.4078], ["O", 0.059, 0.6975, 0.7793], ["O", 0.2211, 0.549, 0.4516], ["O", 0.4279, 0.2597, 0.6964], ["O", 0.9744, 0.7717, 0.6773], ["O", 0.8188, 0.8282, 0.5747], ["O", 0.1602, 0.1779, 0.705], ["Nb", 0.5994, 0.5474, 0.4636], ["O", 0.9681, 0.3299, 0.4048], ["O", 0.6212, 0.8643, 0.6203], ["Nb", 0.4139, 0.7495, 0.6496], ["O", 0.25, 0.8925, 0.359], ["Al", 0.7697, 0.9905, 0.2841], ["O", 0.6103, 0.0669, 0.6589], ["O", 0.0203, 0.7659, 0.2838], ["O", 0.3171, 0.4638, 0.5267], ["Nb", 0.7824, 0.6787, 0.7125], ["O", 0.9489, 0.1701, 0.8188], ["O", 0.6838, 0.3216, 0.7988], ["Al", 0.8855, 0.7922, 0.2641], ["Nb", 0.3152, 0.6402, 0.5076], ["O", 0.3207, 0.8614, 0.2719], ["Al", 0.5711, 0.5456, 0.2637], ["O", 0.3323, 0.7118, 0.3425], ["O", 0.531, 0.0849, 0.3486], ["O", 0.6923, 0.0511, 0.7531], ["O", 0.1677, 0.6688, 0.874], ["O", 0.9702, 0.9176, 0.2132], ["O", 0.0618, 0.5814, 0.6901], ["O", 0.3081, 0.7941, 0.7513], ["O", 0.233, 0.4407, 0.363], ["O", 0.608, 0.1287, 0.5334], ["Nb", 0.32, 0.2645, 0.2628], ["Nb", 0.9377, 0.6548, 0.4208], ["O", 0.615, 0.6247, 0.5309], ["O", 0.51, 0.3447, 0.5006], ["H", 0.4438, 0.4194, 0.1821], ["H", 0.0677, 0.9863, 0.2158], ["H", 0.7832, 0.0483, 0.196], ["H", 0.9201, 0.9712, 0.2097], ["H", 0.2505, 0.7484, 0.8644], ["H", 0.6432, 0.2989, 0.8324], ["H", 0.6306, 0.0739, 0.8551], ["H", 0.5383, 0.5931, 0.8766]]}, "definitions": "The barrier for holes is the channel's valence edge less the insulator's, and that for electrons is the insulator's conduction edge less the channel's. By our own rule, the glass's valence edge passes over one filled level for every 20 anions, which in oxides usually puts it 0.2 to 0.7 eV under the highest, and with nitrogen can put it further. Its conduction edge passes over up to as many empty levels that are spread over fewer than ten atoms.", "run_times": ["r²SCAN and HSE06 on the channel in our DFT code, 2 runs (3 to 12 atoms): 24 to 45 s each on 16 vCPUs (AMD EPYC, Intel Xeon).", "melt, quench and vibrations of the glass with PET-MAD, 6 runs (96 atoms): 1,932 to 2,363 s each on 4 vCPUs (AMD EPYC).", "r²SCAN relaxation of the glass in our DFT code, 6 runs (96 atoms): 235 to 810 s each on 16 vCPUs (AMD EPYC, Intel Xeon).", "levels of the glass in our DFT code, once with HSE06 and twice with dielectric-dependent PBE0, 6 runs (96 atoms): 204 to 432 s each on 16 vCPUs (AMD EPYC, Intel Xeon).", "melt and quench of the film with PET-MAD, 16 runs (140 atoms): 1,590 to 2,674 s each on 4 vCPUs (AMD EPYC).", "relaxation of the sheet on the film with PET-MAD and D3, 16 runs (176 atoms): 447 to 1,049 s each on 4 vCPUs (AMD EPYC).", "r²SCAN+rVV10 relaxation of the stack in our DFT code, 16 runs (176 atoms): 77 to 198 s each on 16 vCPUs (AMD EPYC, Intel Xeon)."]}